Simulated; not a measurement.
{"material": "WSSe (S–W–Se from the bottom) on MoSe₂, antiparallel", "series": ["One layer on MoSe₂, antiparallel, on a common lattice: the upper layer changes", "WSSe (S–W–Se from the bottom) on one layer, antiparallel, on a common lattice: the lower layer changes"], "method": "Plane-wave PAW DFT in VASP, with static nuclei and a dipole correction, for a free-standing stack. It's relaxed in r²SCAN+rVV10 at 380 eV and 12×12 k-points, and again in each of rev-vdW-DF2, optB86b-vdW and LDA, on that method's own lattice. The layers are strained to one lattice, at which their tensions cancel, so there is no moiré. HSE06-D3(BJ) gives single points on the r²SCAN+rVV10 structures, at 350 eV and 9×9 k-points. The RPA is a single point on PBEsol's orbitals at the r²SCAN+rVV10 structures, at 350 eV and 6×6 k-points in a cell 21 Å high, extrapolated from a response of up to 150 eV, without its long-wave term. Levels are generalised Kohn–Sham ones, on the mesh and the lines of symmetry, or for HSE06 on its mesh and at the main method's edges and valleys. Spin–orbit coupling is left out unless it's named, and starts with spin were tried in r²SCAN+rVV10. Each layer's type of structure is assumed, and it may never have been made in that form. The whole upper layer is shifted along the cell's long diagonal, and at each shift only its mean place in the plane is held. Each stacking keeps its symmetry, which in the hollows is threefold. Barriers and stresses are read from a Fourier series through those energies and slopes. Real bilayers switch by moving their walls, so the barrier gives no coercive field. The FFT grids are set by hand, so that compared runs share them, and VASP warns wherever one is under its accurate size.", "definitions": "In the eclipsed stacking the facing anions lie over each other, and the hollow ones are a third and two thirds of the cell's long diagonal from it. A stacking's letters are its planes' sites from the bottom, with capitals for the anions and a space between layers. Two layers are parallel if the sites run the same way from the first plane of each to its second. The binding energy is against the layers alone on the same lattice, per area of one interface, and a spacing is between the facing planes of atoms. The potential's step is the electrostatic potential in the vacuum above less that below, and so is positive where the dipole points up. An electron's vacuum level is that much higher below than above. The polarisation is the dipole per area, which is ε₀ times the step. The moved electrons are those that cross the middle of a gap as the layers are put together.", "known_errors": ["Against measurements, r²SCAN+rVV10's mean absolute error, as a share of their mean, is 16% for the steps of BN's and four dichalcogenides' parallel stacks of 2 to 6 layers (chiefly Wang et al., arXiv:2108.07659, and Cao et al., arXiv:2407.20303; 14 values, mostly too low; 18% in changes between like cases, with 13 of 16 the right way; mark met); 2.8% for a BN bilayer's steps up to 1.7 GPa (arXiv:2609.30491; 5 values, mostly too high; 13% in changes between like cases, with 10 of 10 the right way; mark met); 6% for the splittings at K between the layers of WSe₂ (2 values; 36% in changes between like cases, with 1 of 1 the right way; mark met); 7% for bilayers' shear modes (10 values, mostly too low; 29% in changes between like cases, with 4 of 4 the right way; mark met); 6% for their breathing modes (7 values, mostly too low; 48% in changes between like cases, with 5 of 5 the right way; mark met); 51% for a shear wall's width in WS₂ (Weston et al., arXiv:1911.12664, who don't define it; 1 value, too high; mark missed); 0.3% for hexagonal layers' lattice constants, against their bulk crystals' (11 values, mostly too high; 2.2% in changes between like cases, with 53 of 53 the right way; mark met); 1.6% for the distances between layers' middles, against their bulk crystals' (13 values, mostly too high; 3.4% in changes between like cases, with 67 of 67 the right way; mark met). The marks are our own, and were set beforehand.", "Barriers and binding energies weren't checked against measurements. In an early sample of these bilayers, the bridge's energy differs from the RPA's by 6% (40 cases, and 30% at worst) in r²SCAN+rVV10, and by 77% (40 cases, mostly above, and 124% at worst) in HSE06-D3(BJ). Neither the RPA nor HSE06-D3(BJ) has its own spacings, on which that energy depends steeply.", "The LDA has no long-range dispersion. Its binding energies in an early sample of bilayers differ from r²SCAN+rVV10's by 34% (144 cases, mostly below, and 50% at worst).", "In an early sample, Quantum ESPRESSO differs from VASP by 7% (47 cases, mostly below, and at worst −9.9 against +1.9 mV) in the step, and 11% (56 cases, mostly below, and 18% at worst) in the bridge's energy. Each such percentage is the sum of the differences' sizes over the sum of the values'. A later case can differ by more than the sample's worst.", "A Janus layer's own step differs between the codes through Quantum ESPRESSO's potentials, which were made for PBE. In one MoSSe layer its step is 11% under VASP's with PseudoDojo's and 5% over with SG15's, while harder potentials move VASP's by under 2%.", "Band edges and gaps weren't checked against measurements. These methods' gaps, HSE06's included, are usually under a free layer's quasiparticle gap."], "layers_from_the_bottom": [{"layer": "MoSe₂", "structure": "trigonal prismatic (H)", "r²SCAN+rVV10": {"own_lattice_constant_A": 3.302, "strain_percent": -1.07, "size_of_its_own_step_V": 0.0}}, {"layer": "WSSe (S–W–Se from the bottom)", "structure": "trigonal prismatic (H)", "r²SCAN+rVV10": {"own_lattice_constant_A": 3.237, "strain_percent": 0.93, "size_of_its_own_step_V": 0.707}}], "symmetry": "The two hollow stackings aren't related by symmetry, so they can differ in energy, and their dipoles needn't be opposite.", "lattice_constant_A": {"r²SCAN+rVV10": 3.267, "rev-vdW-DF2": 3.261, "optB86b-vdW": 3.259, "LDA": 3.216}, "binding_energy_in_the_lower_hollow_meV_per_A2": {"r²SCAN+rVV10": 21.68, "LDA": 13.16}, "stackings": {"first hollow": {"sites": "AbA BaB", "spacing_A": {"r²SCAN+rVV10": 3.192, "rev-vdW-DF2": 3.109, "optB86b-vdW": 3.124, "LDA": 2.996}, "potential's_step_mV": {"r²SCAN+rVV10": 671.8, "rev-vdW-DF2": 663.5, "optB86b-vdW": 668.7, "LDA": 631.7, "HSE06-D3(BJ)": 715.8}, "upward_force_left_on_the_upper_layer_eV_per_A_per_cell": {"HSE06-D3(BJ)": -0.145}, "electrons_moved_up_1e12_per_cm2": {"r²SCAN+rVV10": [1.15]}, "shear_mode_of_rigid_layers_per_cm": {"r²SCAN+rVV10": 16.2, "rev-vdW-DF2": 16.9, "optB86b-vdW": 16.6, "LDA": 18.9}, "breathing_mode_of_rigid_layers_per_cm": {"r²SCAN+rVV10": 29.1, "rev-vdW-DF2": 30.1, "optB86b-vdW": 29.4, "LDA": 31.1}, "gap_eV": {"r²SCAN+rVV10": 1.122, "rev-vdW-DF2": 1.087, "rev-vdW-DF2 with spin–orbit coupling": 1.017, "optB86b-vdW": 1.114, "LDA": 1.06, "HSE06": 1.49}, "valence_and_conduction_edges_against_the_vacuum_above_eV": {"r²SCAN+rVV10": [-4.758, -3.636], "rev-vdW-DF2": [-4.756, -3.669], "rev-vdW-DF2 with spin–orbit coupling": [-4.739, -3.722], "optB86b-vdW": [-4.721, -3.606], "LDA": [-4.723, -3.662], "HSE06": [-4.933, -3.443]}, "their_places": {"r²SCAN+rVV10": ["Γ, with 50% and 50% on the layers from the bottom", "K, with 0% and 100% on the layers from the bottom"], "rev-vdW-DF2 with spin–orbit coupling": ["K, with 100% and 0% on the layers from the bottom", "K, with 0% and 100% on the layers from the bottom"], "HSE06": ["Γ, with 50% and 50% on the layers from the bottom", "K, with 0% and 100% on the layers from the bottom"]}}, "second hollow": {"sites": "AbA CbC", "energy_over_the_first_hollow_meV_per_cell": {"r²SCAN+rVV10": 16.36, "optB86b-vdW": 16.81, "LDA": 27.21, "HSE06-D3(BJ)": 20.16, "RPA@PBEsol": 17.29}, "spacing_A": {"r²SCAN+rVV10": 3.242, "rev-vdW-DF2": 3.156, "optB86b-vdW": 3.174, "LDA": 3.077}, "potential's_step_mV": {"r²SCAN+rVV10": 657.9, "rev-vdW-DF2": 647.4, "optB86b-vdW": 654.1, "LDA": 613.6, "HSE06-D3(BJ)": 704.4}, "upward_force_left_on_the_upper_layer_eV_per_A_per_cell": {"HSE06-D3(BJ)": -0.135}, "electrons_moved_up_1e12_per_cm2": {"r²SCAN+rVV10": [1.61]}, "shear_mode_of_rigid_layers_per_cm": {"r²SCAN+rVV10": 12.6, "rev-vdW-DF2": 13.2, "optB86b-vdW": 12.9, "LDA": 13.0}, "breathing_mode_of_rigid_layers_per_cm": {"r²SCAN+rVV10": 26.0, "rev-vdW-DF2": 26.4, "optB86b-vdW": 26.1, "LDA": 24.6}, "gap_eV": {"r²SCAN+rVV10": 1.135, "rev-vdW-DF2": 1.099, "rev-vdW-DF2 with spin–orbit coupling": 1.021, "optB86b-vdW": 1.129, "LDA": 1.145, "HSE06": 1.505}, "valence_and_conduction_edges_against_the_vacuum_above_eV": {"r²SCAN+rVV10": [-4.776, -3.641], "rev-vdW-DF2": [-4.773, -3.674], "rev-vdW-DF2 with spin–orbit coupling": [-4.745, -3.725], "optB86b-vdW": [-4.74, -3.611], "LDA": [-4.77, -3.625], "HSE06": [-4.951, -3.447]}, "their_places": {"r²SCAN+rVV10": ["Γ, with 50% and 50% on the layers from the bottom", "K, with 0% and 100% on the layers from the bottom"], "rev-vdW-DF2 with spin–orbit coupling": ["K, with 100% and 0% on the layers from the bottom", "K, with 0% and 100% on the layers from the bottom"], "HSE06": ["Γ, with 50% and 50% on the layers from the bottom", "K, with 0% and 100% on the layers from the bottom"]}}, "bridge": {"sites": "midway between the hollows", "energy_over_the_first_hollow_meV_per_cell": {"r²SCAN+rVV10": 20.63, "LDA": 28.04, "HSE06-D3(BJ)": 34.02, "RPA@PBEsol": 21.67}, "spacing_A": {"r²SCAN+rVV10": 3.314, "LDA": 3.15}, "potential's_step_mV": {"r²SCAN+rVV10": 667.5, "LDA": 626.7, "HSE06-D3(BJ)": 712.7}, "upward_force_left_on_the_upper_layer_eV_per_A_per_cell": {"HSE06-D3(BJ)": -0.134}}, "eclipsed": {"sites": "AbA AcA", "energy_over_the_first_hollow_meV_per_cell": {"r²SCAN+rVV10": 71.08, "optB86b-vdW": 70.59, "LDA": 70.96, "HSE06-D3(BJ)": 127.79}, "spacing_A": {"r²SCAN+rVV10": 3.77, "rev-vdW-DF2": 3.675, "optB86b-vdW": 3.682, "LDA": 3.677}, "potential's_step_mV": {"r²SCAN+rVV10": 680.9, "rev-vdW-DF2": 676.6, "optB86b-vdW": 683.4, "LDA": 648.9, "HSE06-D3(BJ)": 724.4}, "upward_force_left_on_the_upper_layer_eV_per_A_per_cell": {"HSE06-D3(BJ)": -0.113}}}, "sliding_between_the_hollows": {"change_in_the_step_from_the_first_to_the_second_mV": {"r²SCAN+rVV10": -13.8, "rev-vdW-DF2": -16.1, "optB86b-vdW": -14.7, "LDA": -18.1, "HSE06-D3(BJ)": -11.4}, "half_the_change_in_polarisation_pC_per_m": {"r²SCAN+rVV10": 0.061, "rev-vdW-DF2": 0.071, "optB86b-vdW": 0.065, "LDA": 0.08, "HSE06-D3(BJ)": 0.05}, "methods_agree_on_that_change's_sign": "yes", "methods_agree_on_the_lower_hollow": "yes", "barrier_from_the_lower_hollow_meV_per_cell": {"r²SCAN+rVV10": 22.04, "LDA": 31.49}, "barrier_from_the_lower_hollow_meV_per_A2": {"r²SCAN+rVV10": 2.384, "LDA": 3.516}, "barrier_from_the_higher_hollow_meV_per_cell": {"r²SCAN+rVV10": 5.68, "LDA": 4.27}, "largest_shear_stress_out_of_the_lower_hollow_MPa": {"r²SCAN+rVV10": 527.0, "optB86b-vdW": 547.0, "LDA": 735.0}}, "r²SCAN+rVV10_along_the_long_diagonal": {"shift_from_the_eclipsed_stacking_A": [0.0, 0.943, 1.886, 2.358, 2.829, 3.301, 3.772, 4.715], "energy_meV_per_cell": [71.08, 44.95, 0.0, 9.71, 20.63, 20.76, 16.36, 48.44], "spacing_A": [3.77, 3.517, 3.192, 3.24, 3.314, 3.298, 3.242, 3.534], "potential's_step_mV": [680.9, 674.7, 671.8, 670.5, 667.5, 662.1, 657.9, 672.4]}, "second_code": {"method": "rev-vdW-DF2 in Quantum ESPRESSO, with PseudoDojo's norm-conserving potentials at 90 Ry, on VASP's structures", "bridge's_energy_over_the_first_hollow_meV_per_cell": {"Quantum ESPRESSO": 20.41}, "first_hollow's_step_mV": {"VASP": 663.5, "Quantum ESPRESSO": 595.5}}, "r²SCAN+rVV10_structure_in_the_first_hollow": {"cell_A": [[2.8291, -1.6334, 0.0], [2.8291, 1.6334, 0.0], [0.0, 0.0, 24.0]], "fractional_positions": {"Se": "0.0000 0.0000 0.2969; 0.0000 0.0000 0.4363; 0.3333 0.3333 0.7031", "Mo": "0.3333 0.3333 0.3666", "S": "0.3333 0.3333 0.5693", "W": "0.0000 0.0000 0.6327"}}, "run_times": ["rev-vdW-DF2 single point in Quantum ESPRESSO, 3 runs (6 atoms): 225 to 421 s each on 16 vCPUs (AMD EPYC, Intel Xeon)."]}